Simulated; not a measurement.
{"material": "amorphous SiO₂/largely crystalline HfO₂ with an oxide layer of 75% Li and 25% Ta", "family": "dipole layers between amorphous silica and largely crystalline hafnia", "design": {"dopant": "Ta", "codopant": "Li", "share": 75}, "added_cations_1e14_per_cm2": {"Li": 5.44, "Ta": 1.81}, "method": "Learned potentials made this structure. NEP89 quenched the two films, and PET-MAD relaxed them, and then, with every mass set to 25 u, melted the middle of the stack at 5000 K, held it at 3200 K for 4.5 ps, cooled it to 1400 K in 9 ps and then to 100 K, and relaxed it. r²SCAN at 500 eV (PAW, Γ point, dipole correction) then relaxed it for up to 12 steps, towards 0.12 eV/Å. Atoms tagged 0 stayed where the potentials put them, and those tagged 2 moved as one body. The undoped stacks' and crystalline oxides' values were calculated beforehand in the DFT code, with the same PAW files. A threshold shift is the vacuum step of a blank, which is the same stack with a layer of HfO₂, less this stack's.", "check_against_measurements": "This method missed its check: for six elements, differences between mean shifts were 0.32 V off, where 0.25 was allowed and predicting no change gives 0.44. That supports a large change's direction, and not its size. The other quantities are unchecked. No measured shift was compared for Li.", "limits": "There is no silicon channel, gate metal or fixed charge, and the layer was put at the interface by hand. The potentials have no explicit long-range electrostatics. PET-MAD's energies favour large dipoles more than r²SCAN's do, so it probably exaggerates differences between layers. The slab's free faces can set its gap. The melt's height is fixed by an assumed volume for each oxide, which the added thickness mostly repeats.", "note": "This is one small glass. Its step scatters from glass to glass by 0.6 to 1.2 V, depending on the layer, so only the mean of many is a prediction. A state's shares are as the DFT code divides it among the atoms, and another division would give other shares.", "zero_of_the_shifts": "The blank only adds HfO₂ to HfO₂, which should shift nothing, yet its vacuum step lies 0.26 ± 0.05 V from that of the stack with no layer, for an unknown cause. So the zero of these shifts is unsure by about that much, and those from the blank were mostly more negative than the measured ones.", "threshold_shift_of_all_cells_V": {"mean": -0.899, "standard_error": 0.077, "cells": 127, "mean_from_the_stack_with_no_layer": -0.644}, "r2SCAN": {"vacuum_step_hafnia_less_silica_eV": -0.666, "slab_gap_eV": 4.357, "highest_filled_state_shares": {"Si": 0.0, "O": 0.95, "Hf": 0.05, "Li": 0.0, "Ta": 0.0}, "lowest_empty_state_shares": {"Si": 0.01, "O": 0.42, "Hf": 0.57, "Li": 0.0, "Ta": 0.0}, "threshold_shift_V": -0.939, "largest_force_left_eV_per_angstrom": 0.063, "dopants": {"Li": {"effective_coordination_number": 2.7, "oxygen_bond_angstrom": 1.948, "share_of_its_oxygens_on_Si": 0.71, "share_of_its_oxygens_on_Hf": 0.29}, "Ta": {"effective_coordination_number": 4.51, "oxygen_bond_angstrom": 1.916, "share_of_its_oxygens_on_Si": 0.44, "share_of_its_oxygens_on_Hf": 0.33}}, "Si_O_Si_bridges": 43, "oxygens_on_one_Si": 10, "O_O_bonds": 0}, "structure_from_the_learned_potentials": {"cell_angstrom": [10.5, 10.5, 28.0], "elements": "Si Si O O Si O O Si O Si Si Si O O O O Si Si O O O O Si O O O O O Si O Si O O O O O Si O Si O Si O O O O O O O O O Si O Si Si Si Si O Si O O O O O Si Si O O O O O O Si O Hf O Hf O O O O O O O O O Hf O Hf Hf O O O O O O Hf Hf O Hf Hf O O O O O O Hf Hf O Hf Hf Hf O O Hf O Hf O O Hf O Hf O O Hf Hf O Hf O O O O O O Hf O O O O Hf O Hf O O Li O O Ta Li O O Li Ta O O O Li O Li Li", "tags": "0110000100011010001011010101101001010110101110000001011100011110110101012221211111212112122112121111211222211121222122222222121122211122112211111111111111111111", "positions_angstrom": [[4.136, 7.156, 6.323], [5.631, 2.567, 14.764], [7.913, 2.204, 11.287], [8.192, 3.64, 8.641], [0.783, 10.255, 5.975], [3.46, 0.611, 9.007], [5.888, 6.121, 8.541], [3.669, 6.544, 11.4], [10.328, 5.417, 7.919], [1.398, 2.364, 6.468], [1.23, 7.497, 5.894], [7.935, 5.493, 12.162], [7.854, 9.071, 10.821], [1.045, 3.868, 6.044], [2.506, 2.818, 9.887], [9.166, 0.664, 8.84], [3.33, 0.616, 7.399], [4.938, 7.411, 8.938], [6.759, 6.237, 12.956], [4.761, 0.127, 6.86], [2.129, 3.814, 13.028], [8.727, 7.093, 14.309], [5.347, 4.935, 7.519], [3.175, 0.767, 11.696], [4.253, 4.158, 8.428], [10.473, 8.632, 11.187], [7.31, 9.97, 7.076], [0.921, 6.494, 10.125], [9.023, 8.036, 10.615], [4.71, 5.647, 6.203], [8.438, 3.381, 10.202], [0.608, 2.029, 7.849], [0.932, 1.259, 5.339], [1.029, 0.744, 10.108], [3.703, 7.352, 7.881], [3.174, 5.506, 10.255], [5.804, 9.42, 7.144], [4.437, 3.595, 11.306], [10.276, 7.462, 14.154], [8.168, 1.87, 6.694], [10.495, 1.617, 9.264], [9.794, 10.191, 6.571], [9.213, 1.543, 13.571], [4.363, 3.116, 13.923], [0.559, 6.699, 12.888], [0.265, 6.257, 5.45], [1.03, 7.616, 7.523], [5.348, 8.243, 6.076], [2.071, 10.156, 6.993], [5.714, 8.797, 8.648], [7.937, 3.423, 7.067], [10.001, 2.894, 10.147], [8.584, 0.428, 7.318], [2.614, 1.201, 10.303], [3.624, 3.976, 9.927], [0.987, 7.413, 11.479], [6.418, 3.913, 6.891], [10.377, 4.962, 6.357], [2.784, 7.264, 5.466], [4.803, 7.409, 10.562], [2.569, 7.715, 11.69], [7.69, 4.685, 10.768], [6.716, 2.118, 13.635], [0.256, 6.779, 8.688], [3.69, 3.985, 12.746], [8.846, 6.693, 11.543], [2.973, 2.084, 6.77], [9.373, 7.594, 9.073], [0.846, 8.879, 5.123], [0.734, 7.046, 15.356], [8.918, 4.305, 6.112], [8.091, 2.534, 12.938], [3.599, 0.448, 22.812], [10.218, 7.445, 21.349], [6.085, 2.196, 21.049], [8.595, 5.807, 18.731], [6.082, 5.695, 21.056], [4.688, 7.434, 19.227], [4.7, 0.684, 19.036], [9.958, 3.953, 19.299], [2.002, 5.472, 17.19], [2.206, 7.323, 18.91], [0.833, 9.194, 21.057], [7.501, 4.077, 19.009], [0.831, 5.696, 21.062], [0.836, 7.169, 17.371], [7.83, 9.673, 14.401], [2.306, 2.196, 22.441], [5.932, 0.37, 17.437], [8.847, 3.944, 22.817], [8.808, 2.201, 20.853], [7.433, 7.527, 18.97], [7.082, 9.235, 17.178], [3.561, 2.203, 20.857], [7.416, 0.41, 19.023], [10.218, 3.945, 21.346], [3.21, 2.195, 18.844], [2.139, 3.934, 19.211], [0.715, 3.909, 17.739], [8.475, 2.205, 18.769], [6.083, 9.194, 21.054], [10.426, 9.083, 13.911], [9.485, 10.017, 16.67], [3.559, 9.193, 20.86], [3.596, 3.945, 22.815], [8.805, 5.694, 20.861], [2.304, 5.694, 22.446], [3.14, 9.14, 18.719], [9.89, 2.322, 17.313], [8.552, 9.296, 18.64], [2.304, 9.194, 22.444], [0.728, 0.594, 17.38], [8.847, 0.448, 22.808], [8.846, 7.445, 22.819], [7.554, 9.194, 22.442], [9.969, 7.578, 18.943], [10.222, 0.446, 21.34], [6.406, 3.944, 22.867], [3.556, 5.694, 20.859], [7.555, 2.196, 22.438], [3.596, 7.444, 22.814], [4.971, 0.446, 21.343], [6.408, 0.447, 22.867], [1.156, 3.944, 22.873], [3.366, 5.636, 18.742], [7.553, 5.694, 22.444], [6.004, 7.493, 15.391], [6.126, 4.17, 17.512], [1.158, 0.446, 22.867], [1.156, 7.447, 22.877], [6.405, 7.446, 22.869], [2.156, 0.455, 18.96], [4.538, 9.184, 17.308], [1.53, 9.152, 17.308], [4.968, 3.945, 21.342], [8.808, 9.191, 20.859], [6.88, 2.222, 17.471], [9.969, 0.397, 19.129], [0.834, 2.197, 21.054], [4.968, 7.443, 21.343], [2.008, 2.319, 17.205], [5.928, 7.512, 17.515], [7.273, 5.819, 17.133], [4.687, 3.77, 19.01], [8.24, 0.329, 10.659], [8.451, 4.162, 13.076], [5.21, 1.339, 15.739], [9.573, 0.001, 14.773], [1.646, 5.431, 13.861], [9.979, 5.542, 17.288], [3.933, 5.678, 12.746], [1.735, 2.115, 13.844], [6.857, 8.071, 13.905], [0.714, 0.85, 15.272], [5.578, 8.888, 12.862], [4.747, 5.737, 17.304], [4.039, 10.003, 12.638], [6.22, 3.882, 15.51], [7.229, 5.519, 15.104], [6.063, 8.847, 11.058]]}, "structure_after_r2SCAN": {"cell_angstrom": [10.5, 10.5, 28.0], "elements": "Si Si O O Si O O Si O Si Si Si O O O O Si Si O O O O Si O O O O O Si O Si O O O O O Si O Si O Si O O O O O O O O O Si O Si Si Si Si O Si O O O O O Si Si O O O O O O Si O Hf O Hf O O O O O O O O O Hf O Hf Hf O O O O O O Hf Hf O Hf Hf O O O O O O Hf Hf O Hf Hf Hf O O Hf O Hf O O Hf O Hf O O Hf Hf O Hf O O O O O O Hf O O O O Hf O Hf O O Li O O Ta Li O O Li Ta O O O Li O Li Li", "tags": "0110000100011010001011010101101001010110101110000001011100011110110101012221211111212112122112121111211222211121222122222222121122211122112211111111111111111111", "positions_angstrom": [[4.136, 7.156, 6.323], [5.928, 2.999, 14.812], [7.967, 2.379, 11.351], [8.192, 3.64, 8.641], [0.783, 10.255, 5.975], [3.46, 0.611, 9.007], [5.888, 6.121, 8.541], [3.75, 6.637, 11.36], [10.328, 5.417, 7.919], [1.398, 2.364, 6.468], [1.23, 7.497, 5.894], [8.102, 5.678, 12.11], [7.972, 9.14, 10.883], [1.045, 3.868, 6.044], [2.542, 2.879, 9.898], [9.166, 0.664, 8.84], [3.33, 0.616, 7.399], [4.938, 7.411, 8.938], [7.001, 6.543, 12.89], [4.761, 0.127, 6.86], [2.33, 3.946, 13.001], [9.032, 7.434, 14.235], [5.347, 4.935, 7.519], [3.179, 0.924, 11.723], [4.253, 4.158, 8.428], [10.619, 8.747, 11.05], [7.31, 9.97, 7.076], [0.966, 6.509, 10.097], [9.151, 8.139, 10.573], [4.71, 5.647, 6.203], [8.489, 3.49, 10.205], [0.608, 2.029, 7.849], [0.932, 1.259, 5.339], [1.046, 0.798, 10.112], [3.703, 7.352, 7.881], [3.239, 5.578, 10.24], [5.804, 9.42, 7.144], [4.557, 3.701, 11.263], [10.587, 7.775, 14.076], [8.168, 1.87, 6.694], [10.488, 1.633, 9.261], [9.794, 10.191, 6.571], [9.562, 1.855, 13.469], [4.688, 3.387, 13.864], [0.771, 6.873, 12.848], [0.265, 6.257, 5.45], [1.03, 7.616, 7.523], [5.348, 8.243, 6.076], [2.071, 10.156, 6.993], [5.714, 8.797, 8.648], [7.937, 3.423, 7.067], [10.032, 2.94, 10.12], [8.584, 0.428, 7.318], [2.628, 1.264, 10.295], [3.66, 4.032, 9.935], [1.097, 7.511, 11.386], [6.418, 3.913, 6.891], [10.377, 4.962, 6.357], [2.784, 7.264, 5.466], [4.926, 7.443, 10.56], [2.676, 7.837, 11.526], [7.803, 4.847, 10.731], [7.041, 2.327, 13.825], [0.256, 6.779, 8.688], [3.878, 4.141, 12.72], [9.098, 6.789, 11.49], [2.973, 2.084, 6.77], [9.397, 7.643, 9.034], [0.846, 8.879, 5.123], [1.109, 7.466, 15.249], [8.918, 4.305, 6.112], [8.322, 2.758, 12.968], [4.131, 0.941, 22.657], [10.751, 7.939, 21.194], [6.617, 2.69, 20.894], [9.104, 6.278, 18.585], [6.614, 6.188, 20.901], [5.2, 7.934, 19.081], [5.226, 1.146, 18.968], [10.492, 4.404, 19.135], [2.518, 5.962, 17.037], [2.721, 7.801, 18.776], [1.365, 9.687, 20.902], [8.028, 4.542, 18.87], [1.363, 6.19, 20.907], [1.345, 7.655, 17.249], [8.222, 10.02, 14.199], [2.838, 2.69, 22.286], [6.457, 0.861, 17.4], [9.379, 4.438, 22.662], [9.34, 2.694, 20.698], [7.95, 7.996, 18.836], [7.587, 9.724, 17.063], [4.093, 2.696, 20.702], [7.949, 0.905, 18.91], [10.75, 4.439, 21.191], [3.743, 2.67, 18.665], [2.671, 4.394, 19.037], [1.242, 4.381, 17.571], [9.04, 2.687, 18.606], [6.615, 9.688, 20.898], [10.778, 9.379, 13.736], [9.972, 10.393, 16.539], [4.091, 9.687, 20.705], [4.129, 4.439, 22.66], [9.337, 6.188, 20.706], [2.837, 6.188, 22.29], [3.658, 9.617, 18.579], [10.42, 2.788, 17.12], [9.067, 9.767, 18.515], [2.836, 9.688, 22.289], [1.256, 1.056, 17.194], [9.379, 0.942, 22.652], [9.378, 7.939, 22.664], [8.086, 9.687, 22.286], [10.488, 8.067, 18.808], [10.754, 0.939, 21.185], [6.938, 4.438, 22.712], [4.088, 6.188, 20.704], [8.088, 2.69, 22.282], [4.128, 7.938, 22.659], [5.503, 0.94, 21.188], [6.94, 0.941, 22.712], [1.688, 4.437, 22.718], [3.877, 6.118, 18.594], [8.086, 6.188, 22.289], [6.405, 7.965, 15.274], [6.642, 4.633, 17.392], [1.69, 0.94, 22.712], [1.688, 7.941, 22.722], [6.938, 7.94, 22.714], [2.684, 0.942, 18.775], [5.062, 9.684, 17.19], [2.067, 9.617, 17.143], [5.5, 4.439, 21.186], [9.34, 9.685, 20.704], [7.487, 2.692, 17.265], [10.503, 0.885, 18.948], [1.366, 2.691, 20.898], [5.5, 7.937, 21.188], [2.507, 2.781, 17.032], [6.438, 7.998, 17.394], [7.779, 6.28, 16.986], [5.218, 4.246, 18.868], [8.253, 0.44, 10.829], [8.636, 4.388, 13.035], [5.442, 1.948, 15.946], [9.989, 0.304, 14.655], [1.937, 5.643, 13.821], [10.493, 6.016, 17.169], [4.064, 5.834, 12.719], [1.905, 2.164, 13.496], [7.189, 8.459, 13.735], [1.148, 1.169, 15.056], [5.831, 9.249, 12.761], [5.272, 6.22, 17.192], [4.304, 10.363, 12.682], [6.54, 4.377, 15.381], [7.638, 5.989, 15.003], [6.145, 8.919, 10.957]]}, "run_times": ["melt and quench of 2 cells with the learned potential PET-MAD, 64 runs (160 atoms): 2,686 to 5,239 s each on 4 vCPUs (AMD EPYC, Intel Xeon).", "r²SCAN relaxation, 127 runs (160 atoms): 99 to 911 s each on 16 vCPUs (AMD EPYC, Intel Xeon).", "HSE06 single point, 3 runs (160 atoms): 622 to 738 s each on 16 vCPUs (Intel Xeon)."]}